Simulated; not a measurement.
{"subject": "Diffusion of one Cu adatom at an A step (with a square microfacet), with Bi in every second site of its edge, of Cu(111)", "series": ["Cu adatoms at an A step (with a square microfacet) of Cu(111), with a solute in its edge, in which the solute changes"], "substrate": "The cell has Bi₂Cu₇₈ and one adatom, in 10.07 × 10.38 Å at 90°, and is 23.7 Å high. It was cut from the fcc crystal (a = 3.561 Å in r²SCAN+rVV10), with close-packed rows along x, and its lowest 40 atoms are held. The slab is the vicinal (3 2 2) face, whose straight steps have no kinks and lie only four or five rows apart. The added element's arrangement is a chosen model, and wasn't compared with others, such as mixed, clustered or misfitted ones. The clean slab was relaxed in each semilocal method, also from one random shake, which found nothing lower by over 0.02 eV. No other reconstruction was tried, whatever the real face does.", "method": {"r²SCAN+rVV10": "Plane-wave PAW in the DFT code, with a cutoff of 450 eV (the middle of a smooth one), 3 × 3 k-points centred on Γ, Gaussian smearing of 0.15 eV extrapolated to zero, and a dipole correction. Sites and saddles were run without spin, unless a test of each found a lower magnetic state. Each site and saddle is converged to 0.03 eV/Å on DFT's own forces, and each saddle's DFT curvature along its path is negative or nearly zero, unless a doubt says otherwise. Forces had an SCF tolerance of 1e-6 eV an atom, which is looser than the default. Each energy had the default, and the program's search for lower electronic states.", "PBEsol": "Converged in the same way at its own lattice constant (+0.1%), with a cutoff of 420 eV. Its points began at r²SCAN+rVV10's, and it had no search of its own for other sites or paths.", "RPBE": "Converged in the same way at its own lattice constant (+3.2%), with a cutoff of 420 eV. Its points began at r²SCAN+rVV10's, and it had no search of its own for other sites or paths.", "search": "The learned potential PET-MAD-S v1.6.0, corrected to this case's 41 r²SCAN+rVV10 points, proposed the structures. From 25 unlike places it found 6 sites and traced 9 paths between sites, and 3 exchanges with one surface atom, of which DFT followed the lowest if it came within about 0.6 eV of the hops. Every energy here is DFT's, but which sites a saddle joins, and the stability of each point in other directions, rest on that corrected potential.", "left_out": "The energies have no zero-point or thermal part, and no spin–orbit coupling. The cell is neutral, and the surface has no defects but those named."}, "known_errors": ["Against 5 measured barriers along steps, r²SCAN+rVV10's median error is 35% (0.27 eV), and against 10 measured Ehrlich–Schwoebel barriers it is 0.15 eV (120% of their mean size), with 0.68 eV the worst. PBEsol's are 39% and 136%, and RPBE's 30% and 98%. Always guessing the median measured value would err by 18% and 0.05 eV (44%), so both miss our marks. It was noticed afterwards that one measured descent probably counts from a trap at the step's brink. Counted so, r²SCAN+rVV10's median error falls to 0.10 eV (85%), which still misses. Real steps have kinks, at which descent can be easier. On flat faces, mostly of metals, r²SCAN+rVV10's barriers have a median error of 26% against 87 measurements, which misses our mark of 20%.", "Against 26 measured adsorption energies of metal atoms, nearly all on metals, r²SCAN+rVV10's median error is 26% (0.53 eV; always guessing the measured median gives 15%), and it binds too strongly in 21. That misses our mark of 10%.", "A harder search from other starts, begun on another potential, was made for 7 random cases of this sort (1 slower one had not ended, and may do worse). It changed none of 27 barriers by over 0.03 eV, and 1 more had a value in only one of the searches. Rearranged structures are only met by chance, and it met one over 0.1 eV below the usual search's lowest in none of those cases.", "In 4 random cases at steps, one more layer with a finer k-mesh and more vacuum changed barriers by a mean of 0.02 eV (4% of their mean size) and at most 0.05 eV, and adsorption energies by a mean of 0.01 eV (1% or less of their mean size) and at most 0.01 eV. It changed one case's Ehrlich–Schwoebel barriers by more, from +0.09 to -0.06 eV by a hop, and from -0.07 to -0.16 by exchange. Wider terraces weren't tried. "], "meanings": "An adsorption energy is from the clean slab and the free atom, and is negative where the atom binds. The terrace's hop runs along the step, between the first and second rows behind the edge's own. A barrier for descending counts from the lowest site at the brink, or from the terrace's if the brink has none. An Ehrlich–Schwoebel barrier is the descent's saddle less that of the terrace's hop. In an exchange the adatom takes the place of an atom of the edge, and pushes it out to the step's foot. Exchange on the terrace and along the foot isn't covered, though on some (100) faces it is the terrace's easier move.", "doubts": ["Some of these results are doubtful; see the notes after them."], "energies_eV": {"barrier for hopping on the terrace": {"r²SCAN+rVV10": 0.081, "PBEsol": 0.071, "RPBE": 0.07}, "barrier for hopping along the step's foot": {"r²SCAN+rVV10": 0.253, "PBEsol": 0.262, "RPBE": 0.206}, "barrier for descending by a hop": {"r²SCAN+rVV10": 0.933, "PBEsol": 0.861, "RPBE": 0.702}, "Ehrlich–Schwoebel barrier, by a hop": {"r²SCAN+rVV10": 0.852, "PBEsol": 0.789, "RPBE": 0.632}, "barrier for descending by exchange": {"r²SCAN+rVV10": 0.453, "PBEsol": 0.407, "RPBE": 0.386}, "Ehrlich–Schwoebel barrier, by exchange": {"r²SCAN+rVV10": 0.373, "PBEsol": 0.336, "RPBE": 0.317}, "energy at the step's foot, from the terrace": {"r²SCAN+rVV10": -0.496, "PBEsol": -0.509, "RPBE": -0.361}, "adsorption energy at the step's foot": {"r²SCAN+rVV10": -3.625, "PBEsol": -3.568, "RPBE": -2.623}, "adsorption energy in the rearranged structure": {"r²SCAN+rVV10": -4.051}}, "agreement_between_methods": ["The barrier for hopping along the step's foot spans 0.056 eV among these 3 methods, or 23% of their mean size.", "The adsorption energy at the step's foot spans 1.002 eV among these 3 methods, or 31% of their mean size.", "Of descent by a hop and descent by exchange, descent by exchange is lower in r²SCAN+rVV10, PBEsol and RPBE.", "They agree on the sign of each energy that more than one of them gives."], "rates_per_second": {"about": "At 25, 100, 250 and 400 °C, for crossing one copy of that saddle from the site that its barrier counts from, by transition-state theory with no tunnelling or recrossing. Every method takes r²SCAN+rVV10's prefactors, which treat the adatom alone, on a held slab, as a quantum harmonic oscillator. The prefactors haven't been checked against measurements, and an error of 0.1 eV in a barrier changes a rate 49-fold at 25 °C and 5.6-fold at 400 °C.", "hopping on the terrace": {"prefactor": "2.0e12, 2.0e12, 2.0e12, 2.0e12 (from vibrations of 2.4, 2.9 and 5.8 THz at the site, and 3.6 and 5.8 THz across the saddle)", "note": "The barrier is under 3 kT from 25 °C in PBEsol and RPBE, and from 100 °C in r²SCAN+rVV10. The motion is then no longer by separate hops, and the rate is only a scale.", "r²SCAN+rVV10": "8.5e10, 1.6e11, 3.3e11, 4.9e11", "PBEsol": "1.3e11, 2.2e11, 4.1e11, 5.8e11", "RPBE": "1.3e11, 2.3e11, 4.2e11, 5.9e11", "fastest_over_slowest": "1.5, 1.4, 1.3, 1.2"}, "hopping along the step's foot": {"prefactor": "3.2e12, 3.1e12, 3.1e12, 3.1e12 (from vibrations of 3.1, 4.3 and 5.3 THz at the site, and 4.2 and 5.4 THz across the saddle)", "r²SCAN+rVV10": "1.7e8, 1.2e9, 1.1e10, 4.0e10", "PBEsol": "1.2e8, 9.1e8, 9.4e9, 3.4e10", "RPBE": "1.0e9, 5.2e9, 3.2e10, 9.0e10", "fastest_over_slowest": "8.8, 5.7, 3.5, 2.6"}, "descending by a hop": {"prefactor": "3.6e12, 3.6e12, 3.6e12, 3.6e12 (from vibrations of 2.4, 2.9 and 5.8 THz at the site, and 2.1 and 5.5 THz across the saddle)", "r²SCAN+rVV10": "6.1e-4, 9.0e-1, 3.7e3, 3.7e5", "PBEsol": "1.0e-2, 8.4e0, 1.8e4, 1.3e6", "RPBE": "4.9e0, 1.2e3, 6.1e5, 2.0e7", "fastest_over_slowest": "8.0e3, 1.3e3, 1.7e2, 54"}, "descending by exchange": {"prefactor": "2.0e12, 2.0e12, 2.0e12, 2.0e12 (assumed to be that for hopping on the terrace, so these rates may be tenfold off or more)", "r²SCAN+rVV10": "4.4e4, 1.5e6, 8.6e7, 8.1e8", "PBEsol": "2.6e5, 6.3e6, 2.4e8, 1.8e9", "RPBE": "5.9e5, 1.2e7, 3.8e8, 2.6e9", "fastest_over_slowest": "14, 8, 4.4, 3.2"}}, "sites_and_saddles_in_r²SCAN+rVV10": {"terrace site": {"nearest_neighbours_A": "2 Cu at 2.33, 1 Cu at 2.38", "distance_beyond_the_edge's_row_A": -3.7, "height_over_the_edge's_row_A": 1.88, "most_displaced_atom_of_the_slab": "Cu, by 0.05 Å", "adatom's_Bader_charge_e": 0.04, "adatom's_Hirshfeld_moment_muB": 0.0, "change_in_the_work_function_eV": -0.26, "atoms_around_the_adatom_A": "Cu 0.00 0.00 0.00; Cu -1.29 0.22 -1.93; Cu 1.30 0.24 -1.93; Cu 0.01 -1.89 -1.45; Cu 0.00 2.32 -2.26; Cu -2.52 -1.87 -1.45; Cu 2.51 -1.87 -1.45; Cu 0.00 0.52 -4.05; Cu -2.52 2.34 -2.31; Cu 2.53 2.34 -2.31; Cu 1.26 -1.62 -3.61; Cu -1.25 -1.63 -3.61"}, "saddle on the terrace": {"energy_over_the_terrace_site_eV": 0.081, "nearest_neighbours_A": "1 Cu at 2.29, 1 Cu at 2.31, 1 Cu at 2.58", "distance_beyond_the_edge's_row_A": -3.17, "height_over_the_edge's_row_A": 1.87, "most_displaced_atom_of_the_slab": "Cu, by 0.12 Å", "adatom's_Bader_charge_e": 0.03, "adatom's_Hirshfeld_moment_muB": 0.0, "change_in_the_work_function_eV": -0.27, "adatom's_rough_share_of_the_motion_along_the_path": 0.92, "atoms_around_the_adatom_A": "Cu 0.00 0.00 0.00; Cu 0.50 0.80 -2.08; Cu -0.82 -1.44 -1.60; Cu 1.67 -1.30 -1.47; Cu -2.00 0.72 -1.91; Cu 3.00 0.75 -1.98; Bi 0.45 -3.75 -0.56; Cu -0.79 2.86 -2.40; Cu 0.46 -1.10 -3.72; Cu -3.33 -1.37 -1.56; Cu 1.75 2.88 -2.41"}, "saddle of the descent by a hop": {"energy_over_the_terrace_site_eV": 0.933, "nearest_neighbours_A": "1 Cu at 2.26, 2 Bi at 2.81", "distance_beyond_the_edge's_row_A": 0.89, "height_over_the_edge's_row_A": 1.92, "most_displaced_atom_of_the_slab": "Cu, by 0.14 Å", "adatom's_Bader_charge_e": 0.08, "adatom's_Hirshfeld_moment_muB": 0.0, "change_in_the_work_function_eV": -0.29, "adatom's_rough_share_of_the_motion_along_the_path": 0.96, "atoms_around_the_adatom_A": "Cu 0.00 0.00 0.00; Cu 0.01 0.51 -2.20; Bi -2.48 0.26 -1.30; Bi 2.48 0.26 -1.30; Cu -1.28 2.60 -2.41; Cu 1.29 2.60 -2.41; Cu 0.00 -1.46 -3.67"}, "saddle of the descent by exchange": {"energy_over_the_terrace_site_eV": 0.453, "nearest_neighbours_A": "2 Cu at 2.36, 1 Cu at 2.38, 1 Bi at 2.69, 1 Bi at 2.75", "distance_beyond_the_edge's_row_A": -0.69, "height_over_the_edge's_row_A": 1.34, "most_displaced_atom_of_the_slab": "Cu, by 1.26 Å, with its neighbours 1 Cu at 2.24, 1 Cu at 2.36, 1 Bi at 2.60, 1 Cu at 2.66, 1 Cu at 2.67 Å", "adatom's_Bader_charge_e": 0.0, "adatom's_Hirshfeld_moment_muB": 0.0, "change_in_the_work_function_eV": -0.08, "adatom's_rough_share_of_the_motion_along_the_path": 0.29, "atoms_around_the_adatom_A": "Cu 0.00 0.00 0.00; Cu -1.26 1.25 -1.56; Cu -0.39 -2.10 -1.01; Cu 1.31 1.24 -1.55; Bi 2.37 -1.15 -0.54; Bi -2.58 -0.91 -0.27; Cu -1.18 -0.73 -3.16; Cu 1.30 -0.73 -3.18; Cu 0.05 3.30 -1.96; Cu 0.05 1.42 -3.67"}, "site at the step's foot": {"energy_over_the_terrace_site_eV": -0.496, "nearest_neighbours_A": "1 Cu at 2.37, 1 Cu at 2.40, 1 Cu at 2.41, 1 Cu at 2.50, 1 Bi at 2.68", "distance_beyond_the_edge's_row_A": 2.27, "height_over_the_edge's_row_A": -0.08, "most_displaced_atom_of_the_slab": "Bi, by 0.32 Å", "adatom's_Bader_charge_e": 0.02, "adatom's_Hirshfeld_moment_muB": 0.0, "change_in_the_work_function_eV": -0.09, "atoms_around_the_adatom_A": "Cu 0.00 0.00 0.00; Cu 1.20 0.32 -2.02; Cu -1.39 0.34 -1.93; Cu -0.09 -1.83 -1.56; Cu 1.14 2.20 -0.34; Bi -1.37 2.24 0.54; Cu 2.41 -1.80 -1.53; Cu -0.11 2.47 -2.43; Cu -2.61 -1.80 -1.54; Cu 1.17 -1.49 -3.71; Cu 3.70 0.32 -1.92; Cu -0.09 0.66 -4.14"}, "saddle along the step's foot": {"energy_over_the_terrace_site_eV": -0.243, "nearest_neighbours_A": "1 Cu at 2.31, 1 Cu at 2.36, 1 Cu at 2.58, 1 Bi at 2.68", "distance_beyond_the_edge's_row_A": 2.76, "height_over_the_edge's_row_A": -0.1, "most_displaced_atom_of_the_slab": "Bi, by 0.21 Å", "adatom's_Bader_charge_e": 0.04, "adatom's_Hirshfeld_moment_muB": 0.0, "change_in_the_work_function_eV": -0.1, "adatom's_rough_share_of_the_motion_along_the_path": 0.87, "atoms_around_the_adatom_A": "Cu 0.00 0.00 0.00; Cu -0.38 0.85 -2.11; Cu 0.93 -1.38 -1.67; Cu -1.58 -1.30 -1.57; Bi -0.37 2.62 0.40; Cu 2.13 0.78 -2.00; Cu 2.13 2.71 -0.42; Cu -2.88 0.80 -2.03; Cu -0.35 -3.43 -1.20; Cu -0.35 -1.00 -3.79; Cu 0.88 2.95 -2.50; Cu -2.86 2.72 -0.44; Cu 3.43 -1.34 -1.63; Cu -1.60 2.96 -2.50"}, "rearranged structure": {"energy_over_the_terrace_site_eV": -0.922, "nearest_neighbours_A": "1 Cu at 2.42, 3 Cu at 2.46, 1 Cu at 2.47, 1 Cu at 2.48, 1 Cu at 2.54, 1 Bi at 2.67", "distance_beyond_the_edge's_row_A": -0.02, "height_over_the_edge's_row_A": 0.03, "most_displaced_atom_of_the_slab": "Bi, by 2.36 Å, with its neighbours 2 Cu at 2.67, 1 Cu at 2.70, 1 Cu at 2.75, 1 Cu at 2.80 Å", "adatom's_Bader_charge_e": -0.06, "adatom's_Hirshfeld_moment_muB": 0.0, "change_in_the_work_function_eV": 0.0, "atoms_around_the_adatom_A": "Cu 0.00 0.00 0.00; Cu 2.42 -0.02 -0.01; Cu 1.25 0.21 -2.11; Cu 1.23 2.09 -0.39; Cu -2.46 -0.04 0.04; Cu -1.28 0.20 -2.10; Cu -1.27 2.09 -0.39; Cu 0.05 -1.94 -1.64; Bi -1.10 -2.31 0.77; Cu -0.02 2.36 -2.52; Cu 2.52 -1.95 -1.61; Cu -2.55 -1.96 -1.60"}}, "clean_surface": {"work_function_eV": {"r²SCAN+rVV10": 4.54, "PBEsol": 4.51, "RPBE": 4.26}}, "free_atom": {"moment_muB": {"r²SCAN+rVV10": 1.0, "PBEsol": 1.0, "RPBE": 1.0}}, "notes_on_the_results": {"doubts": ["The search met a structure in which the atom has gone beneath the surface, or displaced or reacted with its atoms, and which is 0.43 eV lower in r²SCAN+rVV10. So any barriers are those of a metastable adatom, and the barrier to that structure, which wasn't calculated, may be lower."]}, "run_times": ["r²SCAN+rVV10 relaxation of a bulk metal in the DFT code (1 atoms): 8 s on 8 vCPUs (AMD EPYC).", "r²SCAN+rVV10 relaxation of a clean slab (80 atoms): 434 s on 16 vCPUs (AMD EPYC).", "search for sites and paths on the learned potential PET-MAD-S v1.6.0 (81 atoms): 753 s on 8 vCPUs (AMD EPYC).", "r²SCAN+rVV10 single points that steer the search in the DFT code, 6 runs (81 atoms): 98 to 368 s each on 16 vCPUs (AMD EPYC, Intel Xeon).", "search for sites and paths on the learned potential PET-MAD-S v1.6.0, corrected to the DFT points so far, 5 runs (81 atoms): 363 to 1,314 s each on 8 vCPUs (AMD EPYC).", "r²SCAN+rVV10 points that settle a minimum, and its search for lower states, in the DFT code, 4 runs (81 atoms): 520 to 1,695 s each on 16 vCPUs (AMD EPYC, Intel Xeon).", "r²SCAN+rVV10 points that settle a saddle, and its search for lower states, in the DFT code, 7 runs (81 atoms): 446 to 767 s each on 16 vCPUs (AMD EPYC, Intel Xeon).", "r²SCAN+rVV10 single point of a clean slab, with the search for lower states, in the DFT code (80 atoms): 572 s on 16 vCPUs (AMD EPYC).", "r²SCAN+rVV10 states of a free atom in the DFT code (1 atoms): 31 s on 8 vCPUs (AMD EPYC).", "r²SCAN+rVV10 single points for the adatom's vibrations in the DFT code, 5 runs (81 atoms): 204 to 479 s each on 16 vCPUs (AMD EPYC, Intel Xeon).", "PBEsol relaxation of a bulk metal in the DFT code (1 atoms): 7 s on 8 vCPUs (AMD EPYC).", "PBEsol relaxation of a clean slab, 2 runs (80 atoms): 47 to 370 s each on 16 vCPUs (Intel Xeon).", "PBEsol single point of a clean slab, with the search for lower states, in the DFT code (80 atoms): 241 s on 16 vCPUs (AMD EPYC).", "PBEsol states of a free atom in the DFT code (1 atoms): 11 s on 8 vCPUs (AMD EPYC).", "PBEsol points that settle a minimum, and its search for lower states, in the DFT code, 2 runs (81 atoms): 237 to 847 s each on 16 vCPUs (AMD EPYC, Intel Xeon).", "PBEsol points that settle a saddle, and its search for lower states, in the DFT code, 6 runs (81 atoms): 227 to 457 s each on 16 vCPUs (AMD EPYC, Intel Xeon).", "RPBE relaxation of a bulk metal in the DFT code (1 atoms): 6 s on 8 vCPUs (AMD EPYC).", "RPBE relaxation of a clean slab, 2 runs (80 atoms): 42 to 532 s each on 16 vCPUs (Intel Xeon).", "RPBE single point of a clean slab, with the search for lower states, in the DFT code (80 atoms): 421 s on 16 vCPUs (AMD EPYC).", "RPBE states of a free atom in the DFT code (1 atoms): 11 s on 8 vCPUs (AMD EPYC).", "RPBE points that settle a minimum, and its search for lower states, in the DFT code, 2 runs (81 atoms): 391 to 395 s each on 16 vCPUs (AMD EPYC, Intel Xeon).", "RPBE points that settle a saddle, and its search for lower states, in the DFT code, 6 runs (81 atoms): 295 to 614 s each on 16 vCPUs (AMD EPYC, Intel Xeon)."]}